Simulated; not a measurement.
{"formula": "CsCuCdO2", "space_group": "P2/c", "property": "relaxed structure and formation energy", "method": {"name": "r²SCAN", "program": "dft", "known_error": "On oxides and halides in our tests, it missed measured formation enthalpies by 0.07 eV per atom and volumes by 1% on average. Its competing phases and elements may have used any of our builds. Put on one zero, their energies agreed within 0.13 meV per atom in nine of ten, but about one magnetic run in fifty ended in another state."}, "notes": ["A learned potential took the relaxation's first steps, and DFT finished it. No distortion of lower symmetry was looked for, except any that an order of spins or orbitals brings, so the crystal may be unstable against one.", "The hull is built from a list of measured and predicted phases of these elements, in the same method. Most of those were relaxed by a learned potential and then loosely by DFT, which in a few left the potential's cell as it was.", "In our tests the cohesive energies of 22 transition metals missed by 0.4 eV per atom on average, and a compound carries its elements' errors in proportion.", "The formation energy is relative to bcc Cs, fcc Cu, hcp Cd and O₂ molecules.", "Our list of phases has no other structure of this formula, so none was compared.", "r²SCAN binds monovalent Cu in oxides too weakly against divalent Cu and the metal, by about 0.1 eV for each Cu atom in our test against measurement. So it makes Cu₂O unstable against CuO and Cu, though the real one is stable.", "r²SCAN puts Cu's and Ag's filled d levels too high, so such a compound's gap is typically 0.8 to 1.5 eV too narrow, and can close."], "values": {"formation_energy_eV_per_atom": -1.1, "energy_above_hull_meV_per_atom": 46, "cohesive_energy_eV_per_atom": 3.37, "band_gap_eV": 1.88, "gap_is_direct": false, "least_direct_gap_eV": 2.08, "density_g_per_cm3": 5.73, "volume_Å3_per_atom": 19.77, "magnetic_order": "none", "dimensions_of_bonding": 3, "is_polar": false, "nearest_neighbours_Å": {"Cu–O": 1.82, "Cd–O": 2.26, "Cs–O": 3.13}, "neighbours": {"Cs": "6 O (2 at 3.13, 2 at 3.17 and 2 at 3.28 Å) [CsO₆ octahedron, angles 75 to 105°]", "Cu": "2 O at 1.82 Å (180° apart) and 4 Cd (2 at 2.79 and 2 at 2.95 Å)", "Cd": "4 O at 2.26 Å and 4 Cu (2 at 2.79 and 2 at 2.95 Å)", "O": "1 Cu at 1.82 Å, 2 Cd at 2.26 Å and 3 Cs (1 at 3.13, 1 at 3.17 and 1 at 3.28 Å)"}, "shortest_distances_of_other_pairs_Å": {"Cu–Cu": 3.23, "Cd–Cd": 3.24, "Cs–Cu": 3.5, "Cs–Cd": 3.61, "Cs–Cs": 3.9}, "lowest_mixture_of_other_formulas": [{"formula": "CsCuO", "space_group": "Cmcm", "share_of_atoms": 0.6, "formation_energy_eV_per_atom": -1.072, "structure_is_from": "the Materials Project"}, {"formula": "CdO", "space_group": "Fm-3m", "share_of_atoms": 0.4, "formation_energy_eV_per_atom": -1.257, "structure_is_from": "the Materials Project"}], "energy_above_that_mixture_meV_per_atom": 46}, "structure": {"cell": {"a": 6.667, "b": 4.732, "c": 6.463, "beta": 104.16}, "sites": [["Cs", "2e", 0, 0.2701, 0.25], ["Cu", "2b", 0.5, 0.5, 0], ["Cd", "2f", 0.5, 0.9794, 0.25], ["O", "4g", 0.3125, 0.2141, 0.9618]], "relaxed_in": "r²SCAN", "before_relaxation": {"source": "a calculated one from the Alexandria database", "space_group": "P2/c", "cell": {"a": 6.718, "b": 4.794, "c": 6.588, "beta": 103.37}, "sites": [["Cs", "2e", 0, 0.2714, 0.25], ["Cu", "2b", 0.5, 0.5, 0], ["Cd", "2f", 0.5, 0.9804, 0.25], ["O", "4g", 0.3115, 0.2147, 0.9639]]}}, "notes_on_the_results": {"notes": ["Through its 4 O, Cd shares edges with 2 Cd. That count leaves out Cs and Cu.", "No moments survive from a start with parallel spins.", "The band gap is indirect, from the zone-boundary point k = (0, 0.5, 0) to Γ. The least direct gap lies at Γ. Here k is in the reciprocal axes of the conventional cell."]}, "run_times": {"relaxation_and_ground_state": ["The learned potential PET-MAD, first guess at the structure, which DFT may not use (10 atoms): 7 s on 4 vCPUs (AMD EPYC).", "r²SCAN single point, 2 runs (10 atoms): 16 s (48 k-points, spin-polarised) and 28 s (200 k-points) on 4 vCPUs (Intel Xeon).", "r²SCAN relaxation (10 atoms, 48 k-points, 5 steps): 16 s on 4 vCPUs (Intel Xeon).", "r²SCAN single point with band energies (10 atoms, 48 k-points, bands at 114 k-points): 13 s on 16 vCPUs (Intel Xeon).", "r²SCAN single point with band energies (10 atoms, 48 k-points, bands at 27 k-points): 16 s on 4 vCPUs (Intel Xeon).", "Together these used 9.0 vCPU-minutes."]}}